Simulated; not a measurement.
{"formula": "CuC10N2H8Br4", "space_group": "P-1", "property": "effective masses", "method": {"name": "r²SCAN+rVV10 without spin–orbit coupling or phonons, as the bare bands' conductivity masses, averaged over each edge's carriers at 300 K", "program": "The DFT code and BoltzTraP2 26.3.1"}, "notes": ["A carrier's mass is the harmonic mean over directions.", "The distance to the next band is the least at one k-point, among the states within 0.1 eV of the edge.", "A density-of-states mass is that of one band with both spins which would hold as many carriers.", "The moments are held in their order, which a real crystal may have lost at 300 K. Another order, even of nearly the same energy, can halve or double a heavy mass.", "Values are capped at 50 mₑ. A heavier mass is only rough, and the interpolation's noise can make it far too light.", "Coordinates of k are in the reciprocal axes of the conventional cell.", "The remaining notes are on the crystal's structure and ground state.", "r²SCAN binds monovalent Cu in halides too weakly against divalent Cu and the metal, by 0.3 to 0.5 eV for each Cu atom in our tests against measurement. So it makes the real CuCl, CuBr and CuI unstable, and halides with less Cu too stable.", "Without a U, the gap in r²SCAN+rVV10 of a compound with moments on an open d shell can be several times too narrow.", "r²SCAN+rVV10 can choose the wrong magnetic order, or give one to a crystal that really has none."], "caution": "Some of these results are doubtful; see the notes after them.", "values": {"electron_mass_mₑ": 20, "electron_masses_by_direction_mₑ": {"at 9° from a": 14, "at 4° from c": 15, "at 5° from the normal to the ac plane": "over 50"}, "electron_density_of_states_mass_mₑ": 7.7, "effective_density_of_conduction_states_at_300_K_per_cm3": 5.4e+20, "conduction_bottom_at": "near k = (0.02, 0.25, −0.51)", "distance_to_the_next_conduction_band_of_its_spin_eV": 1.37, "distance_to_the_conduction_bottom_of_the_other_spin_eV": 1.38, "hole_mass_mₑ": 24, "hole_masses_by_direction_mₑ": {"at 20° from a": 16, "at 14° from [101]": 24, "at 9° from the normal to the ac plane": "over 50"}, "hole_density_of_states_mass_mₑ": 8.6, "effective_density_of_valence_states_at_300_K_per_cm3": 6.3e+20, "valence_top_at": "zone-boundary point k = (0.5, 0, 0)", "distance_to_the_next_valence_band_of_its_spin_eV": 0.66, "distance_to_the_valence_top_of_the_other_spin_eV": 0.64}, "structure": {"cell": {"a": 6.03, "b": 7.276, "c": 8.58, "alpha": 100.53, "beta": 95.25, "gamma": 111.99}, "sites": [["N", "2i", 0.1028, 0.154, 0.8364], ["H", "2i", 0.1539, 0.7997, 0.5107], ["H", "2i", 0.2706, 0.4373, 0.5001], ["H", "2i", 0.4089, 0.5124, 0.2644], ["H", "2i", 0.4645, 0.2925, 0.9438], ["Cu", "1a", 0, 0, 0], ["C", "2i", 0.0131, 0.7734, 0.4115], ["C", "2i", 0.0647, 0.8704, 0.2867], ["C", "2i", 0.226, 0.358, 0.5957], ["C", "2i", 0.3341, 0.28, 0.8423], ["C", "2i", 0.4023, 0.3858, 0.7243], ["Br", "2i", 0.0773, 0.7191, 0.8464], ["Br", "2i", 0.3849, 0.0467, 0.2778]], "relaxed_in": "r²SCAN+rVV10", "starting_structure": "a measured one from the Crystallography Open Database"}, "ground_state": {"method": "r²SCAN+rVV10", "program": "dft", "energy_above_hull_meV_per_atom": 298, "magnetic_order": "ferromagnetic", "kind_of_order_is_decided_in_this_method": false}, "notes_on_the_results": {"notes": ["Electrons, whose edge lies at a point near k = (0.02, 0.25, −0.51): 13.6 mₑ at 9° from a, 15.2 at 4° from c and 80 at 5° from the normal to the ac plane, with a harmonic mean of 19.8. Their density-of-states mass, that of one band with both spins which would hold as many carriers as all their valleys do, is 7.74 mₑ. At the edge's own wavevector, the next band of its spin lies 1.54 eV higher. Among the states within 0.1 eV of the edge, that vertical distance falls to about 1.37 eV. The other spin's edge lies about 1.38 eV higher.", "Holes, whose edge lies at the zone-boundary point k = (0.5, 0, 0): 15.5 mₑ at 20° from a, 24.0 at 14° from [101] and 52 at 9° from the normal to the ac plane, with a harmonic mean of 23.9. Their density-of-states mass, that of one band with both spins which would hold as many carriers as all their valleys do, is 8.62 mₑ. At the edge's own wavevector, the next band of its spin lies 0.91 eV lower. Among the states within 0.1 eV of the edge, that vertical distance falls to about 0.66 eV. The other spin's edge lies about 0.64 eV lower.", "The gap of these bands, 1.23 eV, is well under HSE06's, 2.82, but HSE06 can overstate the gaps of such compounds, so either may be the nearer.", "The remaining notes are on the crystal's structure and ground state.", "The magnetic order is undecided, since the lowest states are too close to rank with confidence."], "on_the_method": {"known_error": "We have no test on magnets or on crystals of molecules or on bands as narrow as its electrons' and holes', whose masses depend strongly on the functional, and whose real carriers often hop as small polarons."}}, "run_times": {"this_property": ["r²SCAN+rVV10 single point with band energies, 5 runs (25 atoms, 120 k-points, spin-polarised): from 18 s (bands at 205 k-points) to 48 s (bands at 320 k-points) on 16 vCPUs (AMD EPYC), summing to 2.4 min.", "BoltzTraP2, band interpolation and Boltzmann transport (25 atoms, 2 bands, 247 irreducible k-points): 2 s on 4 vCPUs (AMD EPYC).", "Together these used 39 vCPU-minutes."]}}